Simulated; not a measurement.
{"formula": "Mg(BF4)2", "space_group": "C2/c", "property": "spin–orbit splittings at the band edges", "method": {"name": "r²SCAN with spin–orbit coupling", "program": "dft", "known_error": "In our tests on 11 semiconductors with no atom heavier than tellurium, r²SCAN's split-off energies were typically 5% under the measured ones (in Carrier and Wei, arXiv:cond-mat/0403409), while its gaps are usually too narrow, and its spin splittings have had only one test against measurement (Sakano et al., arXiv:1205.3005)."}, "notes": ["The bands, and so the gap, were made self-consistent with spin–orbit coupling, with no atom moved.", "The crystal has an inversion, which with time reversal keeps every level twofold, so no band's spins are split.", "The remaining notes are on the crystal's structure and ground state.", "The gap of a halide in r²SCAN+rVV10 is typically 25 to 35% too narrow, by our tests."], "caution": "The crystal's structure or ground state is in some doubt; see the notes after the results.", "values": {"r²SCAN_gap_without_the_coupling_eV": 9.23, "r²SCAN_gap_with_the_coupling_eV": 9.22, "valence_top_at": "Γ", "conduction_bottom_at": "Γ", "valence_spin_splitting_meV": 0, "valence_spin_splitting_coefficient_α_eV_Å": 0, "conduction_spin_splitting_meV": 0, "conduction_spin_splitting_coefficient_α_eV_Å": 0}, "structure": {"cell": {"a": 12, "b": 6.31, "c": 8.956, "beta": 130.81}, "sites": [["Mg", "4e", 0, -0.006, 0.25], ["B", "8f", 0.0912, 0.2531, 0.5366], ["F", "8f", 0.0532, 0.2314, 0.1507], ["F", "8f", 0.0832, 0.2154, 0.6865], ["F", "8f", 0.1657, 0.0783, 0.533], ["F", "8f", 0.1531, 0.4409, 0.5605]], "relaxed_in": "r²SCAN+rVV10", "starting_structure": "a calculated one from the Alexandria database"}, "ground_state": {"method": "r²SCAN+rVV10", "program": "dft", "energy_above_hull_meV_per_atom": 65, "magnetic_order": "none"}, "notes_on_the_results": {"notes": ["Without the coupling, neither edge is a threefold level that lies clear of the other bands, so no split-off energy is given.", "The remaining notes are on the crystal's structure and ground state.", "The crystal's relaxation moved far from the starting structure.", "The crystal lies 65 meV per atom above another structure of this formula, one built by analogy with a form of BaB₂F₈, in space group P-3m1."]}, "run_times": {"this_property": ["r²SCAN single point (22 atoms, 45 k-points): 8 s on 4 vCPUs (AMD EPYC).", "r²SCAN single point (22 atoms, 160 k-points): 8 s on 16 vCPUs (AMD EPYC).", "r²SCAN single point with band energies (22 atoms, 45 k-points, bands at 106 k-points): 10 s on 16 vCPUs (AMD EPYC).", "r²SCAN single point with band energies (22 atoms, 45 k-points, bands at 16 k-points): 14 s on 4 vCPUs (AMD EPYC).", "r²SCAN+SOC single point with band energies (22 atoms, 45 k-points, with a search for the band edges over many further k-points): 17 s on 16 vCPUs (AMD EPYC).", "Together these used 11 vCPU-minutes."]}}